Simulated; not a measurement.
{"series": "Core levels of the products of the adsorption of Hacac on GaN(10-10)", "what_changes": "how the surface is ended", "about": "These values are gathered from the members' own records, and the series may have further members that aren't given here. A pair of members is compared in the methods that have both. The methods disagree on it if two put it in opposite orders, each by more than any stated margin, and it's otherwise too close to tell if one is within that margin. Signs are counted likewise. A percentage is null where the mean size is within the margin. Agreement between methods doesn't show that they're right.", "quantities": [{"quantity": "O 1s binding energy from the clean face's vacuum level, in eV", "methods_and_checks": ["Plane-wave PAW DFT in VASP 6.6.1, as the difference of total energies with and without a core hole, corrected on a surface for the hole's periodic images. Each functional takes the same structure, which r²SCAN+rVV10 in our DFT code relaxed, mostly from a learned potential's proposal. Each element's binding energies are tied to one measured line, so the functionals' agreement on their size shows little, and it's their changes between members that test them. The runs have a frozen core, and on our test molecules r²SCAN's 2p shifts of Al, Si, P and S were on average 6 to 7% larger than all-electron PySCF's, by up to 0.6 eV, and some metals' were off by as large a share or more. A small shift whose initial- and final-state parts nearly cancel can be off by a larger one. A member with unlike atoms of an element gives the sort that its note names. Unless the quantity names an element, that atom can be of another element from one member to the next, as the one that binds comes first. Outside metals each face has its own zero, its vacuum level, so a change of binding energy between faces includes that of their potentials, and spectra wouldn't show it as it stands. Members can differ in their site and coverage, and their own records have the known errors."], "members": [{"member": "bare GaN(10-10)", "note": "1s of O in C5H7O2, bonded to C, and to Ga of the surface; its sort is unchecked against measurements", "r²SCAN": 536.69, "HSE06": 536.61, "PBEsol": 536.74}, {"member": "GaN(10-10), with one NH₂ on each top Ga and one H on each top N", "note": "1s of O in C5H7O2 (which has no bond to the surface), bonded to C; its sort is unchecked against measurements", "r²SCAN": 534.92, "HSE06": 534.87, "PBEsol": 534.99}], "agreement": {"margin": 0.1, "all methods": {"on_each_member's_sign": {"agree": 2, "disagree": 0}, "on_each_pair's_order": {"agree": 1, "disagree": 0}}, "HSE06 against r²SCAN": {"on_each_member's_sign": {"agree": 2, "disagree": 0}, "on_each_pair's_order": {"agree": 1, "disagree": 0}, "mean_difference": -0.065, "mean_absolute_difference_as_percent_of_the_mean_size": 0.0, "mean_absolute_difference_in_changes_between_members_as_percent_of_their_mean_size": 1.7}, "PBEsol against r²SCAN": {"on_each_member's_sign": {"agree": 2, "disagree": 0}, "on_each_pair's_order": {"agree": 1, "disagree": 0}, "mean_difference": 0.06, "mean_absolute_difference_as_percent_of_the_mean_size": 0.0, "mean_absolute_difference_in_changes_between_members_as_percent_of_their_mean_size": 1.1}}}, {"quantity": "shift from free Hacac's O bonded to C, in eV", "methods_and_checks": ["Plane-wave PAW DFT in VASP 6.6.1, as the difference of total energies with and without a core hole, corrected on a surface for the hole's periodic images. Each functional takes the same structure, which r²SCAN+rVV10 in our DFT code relaxed, mostly from a learned potential's proposal. Each element's binding energies are tied to one measured line, so the functionals' agreement on their size shows little, and it's their changes between members that test them. The runs have a frozen core, and on our test molecules r²SCAN's 2p shifts of Al, Si, P and S were on average 6 to 7% larger than all-electron PySCF's, by up to 0.6 eV, and some metals' were off by as large a share or more. A small shift whose initial- and final-state parts nearly cancel can be off by a larger one. A member with unlike atoms of an element gives the sort that its note names. Unless the quantity names an element, that atom can be of another element from one member to the next, as the one that binds comes first. Outside metals each face has its own zero, its vacuum level, so a change of binding energy between faces includes that of their potentials, and spectra wouldn't show it as it stands. Members can differ in their site and coverage, and their own records have the known errors."], "members": [{"member": "bare GaN(10-10)", "note": "1s of O in C5H7O2, bonded to C, and to Ga of the surface; counted from free Hacac's O bonded to C; its sort is unchecked against measurements", "r²SCAN": -0.52, "HSE06": -0.58, "PBEsol": -0.59}, {"member": "GaN(10-10), with one NH₂ on each top Ga and one H on each top N", "note": "1s of O in C5H7O2 (which has no bond to the surface), bonded to C; counted from free Hacac's O bonded to C; its sort is unchecked against measurements", "r²SCAN": -2.29, "HSE06": -2.31, "PBEsol": -2.34}], "agreement": {"margin": 0.1, "all methods": {"on_each_member's_sign": {"agree": 2, "disagree": 0}, "on_each_pair's_order": {"agree": 1, "disagree": 0}}, "HSE06 against r²SCAN": {"on_each_member's_sign": {"agree": 2, "disagree": 0}, "on_each_pair's_order": {"agree": 1, "disagree": 0}, "mean_difference": -0.04, "mean_absolute_difference_as_percent_of_the_mean_size": 2.8, "mean_absolute_difference_in_changes_between_members_as_percent_of_their_mean_size": 2.3}, "PBEsol against r²SCAN": {"on_each_member's_sign": {"agree": 2, "disagree": 0}, "on_each_pair's_order": {"agree": 1, "disagree": 0}, "mean_difference": -0.06, "mean_absolute_difference_as_percent_of_the_mean_size": 4.3, "mean_absolute_difference_in_changes_between_members_as_percent_of_their_mean_size": 1.1}}}, {"quantity": "C 1s binding energy from the clean face's vacuum level, in eV", "methods_and_checks": ["Plane-wave PAW DFT in VASP 6.6.1, as the difference of total energies with and without a core hole, corrected on a surface for the hole's periodic images. Each functional takes the same structure, which r²SCAN+rVV10 in our DFT code relaxed, mostly from a learned potential's proposal. Each element's binding energies are tied to one measured line, so the functionals' agreement on their size shows little, and it's their changes between members that test them. The runs have a frozen core, and on our test molecules r²SCAN's 2p shifts of Al, Si, P and S were on average 6 to 7% larger than all-electron PySCF's, by up to 0.6 eV, and some metals' were off by as large a share or more. A small shift whose initial- and final-state parts nearly cancel can be off by a larger one. A member with unlike atoms of an element gives the sort that its note names. Unless the quantity names an element, that atom can be of another element from one member to the next, as the one that binds comes first. Outside metals each face has its own zero, its vacuum level, so a change of binding energy between faces includes that of their potentials, and spectra wouldn't show it as it stands. Members can differ in their site and coverage, and their own records have the known errors."], "members": [{"member": "bare GaN(10-10)", "note": "1s of C in C5H7O2, bonded to O and 2 C; its own record has a doubt; its sort is unchecked against measurements. Its energy was slow to settle, probably as electrons drifted into a level that the hole pulls down, so every functional's value may include some or all of that transfer. Its values, but for PBEsol's, are from a second start, which stops sooner, with less transfer of electrons, and where a transfer is real the first may be the better.", "HSE06": 292.09, "PBEsol": 291.83}, {"member": "GaN(10-10), with one NH₂ on each top Ga and one H on each top N", "note": "1s of C in C5H7O2 (which has no bond to the surface), bonded to O and 2 C; its sort is unchecked against measurements", "r²SCAN": 290.79, "HSE06": 291.0, "PBEsol": 290.74}]}, {"quantity": "shift from free Hacac's C bonded to O and 2 C, in eV", "methods_and_checks": ["Plane-wave PAW DFT in VASP 6.6.1, as the difference of total energies with and without a core hole, corrected on a surface for the hole's periodic images. Each functional takes the same structure, which r²SCAN+rVV10 in our DFT code relaxed, mostly from a learned potential's proposal. Each element's binding energies are tied to one measured line, so the functionals' agreement on their size shows little, and it's their changes between members that test them. The runs have a frozen core, and on our test molecules r²SCAN's 2p shifts of Al, Si, P and S were on average 6 to 7% larger than all-electron PySCF's, by up to 0.6 eV, and some metals' were off by as large a share or more. A small shift whose initial- and final-state parts nearly cancel can be off by a larger one. A member with unlike atoms of an element gives the sort that its note names. Unless the quantity names an element, that atom can be of another element from one member to the next, as the one that binds comes first. Outside metals each face has its own zero, its vacuum level, so a change of binding energy between faces includes that of their potentials, and spectra wouldn't show it as it stands. Members can differ in their site and coverage, and their own records have the known errors."], "members": [{"member": "bare GaN(10-10)", "note": "1s of C in C5H7O2, bonded to O and 2 C; counted from free Hacac's C bonded to O and 2 C (the mean of 2 such atoms, at 292.87 eV in r²SCAN); its own record has a doubt; its sort is unchecked against measurements. Its energy was slow to settle, probably as electrons drifted into a level that the hole pulls down, so every functional's value may include some or all of that transfer. Its values, but for PBEsol's, are from a second start, which stops sooner, with less transfer of electrons, and where a transfer is real the first may be the better.", "PBEsol": -1.02}, {"member": "GaN(10-10), with one NH₂ on each top Ga and one H on each top N", "note": "1s of C in C5H7O2 (which has no bond to the surface), bonded to O and 2 C; counted from free Hacac's C bonded to O and 2 C (the mean of 2 such atoms, at 292.87 eV in r²SCAN); its sort is unchecked against measurements", "r²SCAN": -2.07, "HSE06": -2.05, "PBEsol": -2.11}]}, {"quantity": "shift from free Hacac's C bonded to H and 2 C, in eV", "methods_and_checks": ["Plane-wave PAW DFT in VASP 6.6.1, as the difference of total energies with and without a core hole, corrected on a surface for the hole's periodic images. Each functional takes the same structure, which r²SCAN+rVV10 in our DFT code relaxed, mostly from a learned potential's proposal. Each element's binding energies are tied to one measured line, so the functionals' agreement on their size shows little, and it's their changes between members that test them. The runs have a frozen core, and on our test molecules r²SCAN's 2p shifts of Al, Si, P and S were on average 6 to 7% larger than all-electron PySCF's, by up to 0.6 eV, and some metals' were off by as large a share or more. A small shift whose initial- and final-state parts nearly cancel can be off by a larger one. A member with unlike atoms of an element gives the sort that its note names. Unless the quantity names an element, that atom can be of another element from one member to the next, as the one that binds comes first. Outside metals each face has its own zero, its vacuum level, so a change of binding energy between faces includes that of their potentials, and spectra wouldn't show it as it stands. Members can differ in their site and coverage, and their own records have the known errors."], "members": [{"member": "bare GaN(10-10)", "note": "1s of C in C5H7O2, bonded to H and 2 C; counted from free Hacac's C bonded to H and 2 C; its sort is unchecked against measurements", "r²SCAN": -0.92, "HSE06": -0.94}, {"member": "GaN(10-10), with one NH₂ on each top Ga and one H on each top N", "note": "1s of C in C5H7O2 (which has no bond to the surface), bonded to H and 2 C; counted from free Hacac's C bonded to H and 2 C; its sort is unchecked against measurements", "r²SCAN": -2.09, "HSE06": -2.08, "PBEsol": -2.11}]}, {"quantity": "shift from free Hacac's C bonded to 3 H and C, in eV", "methods_and_checks": ["Plane-wave PAW DFT in VASP 6.6.1, as the difference of total energies with and without a core hole, corrected on a surface for the hole's periodic images. Each functional takes the same structure, which r²SCAN+rVV10 in our DFT code relaxed, mostly from a learned potential's proposal. Each element's binding energies are tied to one measured line, so the functionals' agreement on their size shows little, and it's their changes between members that test them. The runs have a frozen core, and on our test molecules r²SCAN's 2p shifts of Al, Si, P and S were on average 6 to 7% larger than all-electron PySCF's, by up to 0.6 eV, and some metals' were off by as large a share or more. A small shift whose initial- and final-state parts nearly cancel can be off by a larger one. A member with unlike atoms of an element gives the sort that its note names. Unless the quantity names an element, that atom can be of another element from one member to the next, as the one that binds comes first. Outside metals each face has its own zero, its vacuum level, so a change of binding energy between faces includes that of their potentials, and spectra wouldn't show it as it stands. Members can differ in their site and coverage, and their own records have the known errors."], "members": [{"member": "bare GaN(10-10)", "note": "1s of C in C5H7O2, bonded to 3 H and C; counted from free Hacac's C bonded to 3 H and C (the mean of 2 such atoms, at 291.05 eV in r²SCAN, which lie from 290.88 to 291.21); its sort is unchecked against measurements", "r²SCAN": -1.03, "HSE06": -1.04, "PBEsol": -1.07}, {"member": "GaN(10-10), with one NH₂ on each top Ga and one H on each top N", "note": "1s of C in C5H7O2 (which has no bond to the surface), bonded to 3 H and C; counted from free Hacac's C bonded to 3 H and C (the mean of 2 such atoms, at 291.05 eV in r²SCAN, which lie from 290.88 to 291.21); its sort is unchecked against measurements", "r²SCAN": -1.72, "HSE06": -1.68, "PBEsol": -1.76}], "agreement": {"margin": 0.1, "all methods": {"on_each_member's_sign": {"agree": 2, "disagree": 0}, "on_each_pair's_order": {"agree": 1, "disagree": 0}}, "HSE06 against r²SCAN": {"on_each_member's_sign": {"agree": 2, "disagree": 0}, "on_each_pair's_order": {"agree": 1, "disagree": 0}, "mean_difference": 0.015, "mean_absolute_difference_as_percent_of_the_mean_size": 1.8, "mean_absolute_difference_in_changes_between_members_as_percent_of_their_mean_size": 7.2}, "PBEsol against r²SCAN": {"on_each_member's_sign": {"agree": 2, "disagree": 0}, "on_each_pair's_order": {"agree": 1, "disagree": 0}, "mean_difference": -0.04, "mean_absolute_difference_as_percent_of_the_mean_size": 2.9, "mean_absolute_difference_in_changes_between_members_as_percent_of_their_mean_size": 0.0}}}, {"quantity": "shift from the substrate's own line, of a surface atom that the species has changed, in eV", "methods_and_checks": ["Plane-wave PAW DFT in VASP 6.6.1, as the difference of total energies with and without a core hole, corrected on a surface for the hole's periodic images. Each functional takes the same structure, which r²SCAN+rVV10 in our DFT code relaxed, mostly from a learned potential's proposal. Each element's binding energies are tied to one measured line, so the functionals' agreement on their size shows little, and it's their changes between members that test them. The runs have a frozen core, and on our test molecules r²SCAN's 2p shifts of Al, Si, P and S were on average 6 to 7% larger than all-electron PySCF's, by up to 0.6 eV, and some metals' were off by as large a share or more. A small shift whose initial- and final-state parts nearly cancel can be off by a larger one. A member with unlike atoms of an element gives the sort that its note names. Unless the quantity names an element, that atom can be of another element from one member to the next, as the one that binds comes first. Outside metals each face has its own zero, its vacuum level, so a change of binding energy between faces includes that of their potentials, and spectra wouldn't show it as it stands. Members can differ in their site and coverage, and their own records have the known errors."], "members": [{"member": "bare GaN(10-10)", "note": "2p3/2 of surface Ga bonded to 3 N, and to O of the species; the mean of 1 at 0.16 and 1 at 0.69 in r²SCAN; its sort is unchecked against measurements", "r²SCAN": 0.43, "HSE06": 0.46, "PBEsol": 0.39}, {"member": "GaN(10-10), with one NH₂ on each top Ga and one H on each top N", "note": "1s of surface N bonded to 3 H and Ga; its sort is unchecked against measurements", "r²SCAN": 3.02, "HSE06": 3.01, "PBEsol": 2.73}], "agreement": {"margin": 0.1, "all methods": {"on_each_member's_sign": {"agree": 2, "disagree": 0}, "on_each_pair's_order": {"agree": 1, "disagree": 0}}, "HSE06 against r²SCAN": {"on_each_member's_sign": {"agree": 2, "disagree": 0}, "on_each_pair's_order": {"agree": 1, "disagree": 0}, "mean_difference": 0.01, "mean_absolute_difference_as_percent_of_the_mean_size": 1.2, "mean_absolute_difference_in_changes_between_members_as_percent_of_their_mean_size": 1.5}, "PBEsol against r²SCAN": {"on_each_member's_sign": {"agree": 2, "disagree": 0}, "on_each_pair's_order": {"agree": 1, "disagree": 0}, "mean_difference": -0.165, "mean_absolute_difference_as_percent_of_the_mean_size": 9.6, "mean_absolute_difference_in_changes_between_members_as_percent_of_their_mean_size": 9.7}}}]}